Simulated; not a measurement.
{"formula": "PdBr4Cl", "space_group": "P-1", "property": "refractive index and optical absorption", "method": {"name": "r²SCAN+rVV10 by independent particles, moved to HSE06's gap, without excitons, local fields, phonons or spin–orbit coupling", "program": "dft", "known_error": "We have no test on magnets, and in our tests on 54 other crystals with direct gaps over 1.2 eV, it missed the refractive index measured below the gap by 3% on average."}, "notes": ["The onsets share the error of HSE06's gap. In our one test on a magnet of a 4d or 5d metal HSE06's gap was about 2 eV wider than the measured one, and in 44 magnetic insulators of 3d metals it missed by 0.7 eV on average.", "The remaining notes are on the crystal's structure and ground state.", "Without a U, the gap in r²SCAN+rVV10 of a compound with moments on an open d shell can be several times too narrow.", "r²SCAN+rVV10 can choose the wrong magnetic order, or give one to a crystal that really has none."], "caution": "Some of these results are doubtful; see the notes after them.", "structure": {"cell": {"a": 6.282, "b": 6.315, "c": 9.436, "alpha": 100.03, "beta": 101.39, "gamma": 97.18}, "sites": [["Pd", "2i", 0.2194, 0.461, 0.398], ["Br", "2i", 0.0029, 0.1825, 0.1857], ["Br", "2i", 0.067, 0.3037, 0.6114], ["Br", "2i", 0.2771, 0.5401, 0.1293], ["Br", "2i", 0.476, 0.7562, 0.583], ["Cl", "2i", 0.4936, 0.838, 0.1134]], "relaxed_in": "r²SCAN+rVV10", "starting_structure": "a calculated one from the Alexandria database"}, "values": {"refractive_index_at_long_wavelengths": 2.52, "electronic_permittivity": 6.42, "refractive_index_at_589_nm": 3.35, "refractive_index_at_589_nm_by_polarisation": {"at 38° from b": 2.78, "at 54° from a": 3.13, "at 35° from c": 4.16}, "birefringence_at_long_wavelengths": 0.484, "birefringence_at_589_nm": 1.376, "abbe_number": null, "onset_of_direct_absorption_at_1_per_μm_eV": 1.54, "onset_above_band_gap_eV": 0.08, "onset_of_direct_absorption_at_10_per_μm_eV": 2.17, "direct_absorption_at_589_nm_per_μm": 4.1, "efficiency_of_an_ideal_solar_cell_0.5_μm_thick_by_direct_absorption_percent": 28.2}, "ground_state": {"method": "r²SCAN+rVV10", "program": "dft", "energy_above_hull_meV_per_atom": 90, "magnetic_order": "antiferromagnetic", "kind_of_order_is_decided_in_this_method": false}, "notes_on_the_results": {"notes": ["Every transition is moved up by 0.86 eV, which makes the least direct gap 1.50 eV, as in HSE06. The band gap in HSE06 is 1.45 eV, and without phonons nothing is absorbed between the two.", "The transition across r²SCAN+rVV10's least direct gap is forbidden or nearly so: its Kane energy 2|p|²/m is under 0.01 eV. The first transition at that point whose mean Kane energy is 1 eV or more lies 2.13 eV higher.", "The polarisations' onsets lie close together: their spread, from where one reaches 1 per μm to where all do, is 0.07 eV.", "Up to 9 eV, the mean ε₂, smoothed by 0.1 eV, has peaks of 1.3 at 1.7 eV, 7.2 at 2.8 eV and 7.8 at 4.0 eV.", "Light of 589 nm lies above the direct gap, so the index there is the real part of a complex one, which we haven't tested and which can change fast with the wavelength. The mean index rises by 0.1146 from 656 to 486 nm, for an Abbe number of 20.7, which doesn't count, since the crystal absorbs at or near those wavelengths.", "The mean indices, the absorption, its onsets and the efficiency are from n and k averaged over the three principal polarisations, whose permittivities are the eigenvalues of the complex tensor. The electronic permittivity is the mean of those eigenvalues in the static limit, and so needn't be the mean index squared. At 589 nm the three polarisations have indices of 2.78, 3.13 and 4.15, and coefficients 4πk/λ of 1.1, 2.1 and 9.0 per μm. Where the polarisations differ much, a real film or powder can be far from their mean, depending on its grains' size and orientation.", "Sunlight (AM1.5G) offers 30.7 mA/cm² above the band gap of 1.45 eV, of which a film 500 nm thick on a mirror, with no reflection at its front, absorbs 26.6. With only the radiative loss of a perfect absorber with that gap, a film's efficiency would be 28.2%. That is as uncertain as the absorption near the edge.", "The shift exceeds the gap that it corrects, so the strength of the absorption near the edge is uncertain. Where that absorption is strong, the index is uncertain too, even at long wavelengths. In a magnet one shift for all transitions is crude, and those within an ion's own shell, which colour many such crystals, are missing. Local fields would lower the index and the absorption most for light polarised perpendicular to its chains.", "The remaining notes are on the crystal's structure and ground state.", "The crystal's relaxation began in space group C2/c with 12 atoms in the primitive cell, and didn't keep that symmetry.", "The magnetic order is undecided, since the lowest states are too close to rank with confidence.", "The pattern of the opposed spins is in doubt, since the order that was lowest in rougher runs seems to lack a change of structure by which the ground state gained. The gap depends on the order: in r²SCAN+rVV10 and on the same k-points, another state, with a net moment of 1.0 μB per formula unit, has a gap that is 0.09 eV narrower."]}, "run_times": {"this_property": ["HSE06 single point with band energies (24 atoms, 12 k-points, bands at 7 k-points, spin-polarised): 84 s on 32 vCPUs (Intel Xeon).", "r²SCAN+rVV10 single point with independent-particle optics (24 atoms, 144 k-points, 251 bands, k·p interpolation between the k-points, spin-polarised): 5.7 min on 16 vCPUs (Intel Xeon).", "r²SCAN+rVV10 single point with independent-particle optics (24 atoms, 144 k-points, 1 k-point for the optics, 58 empty bands, spin-polarised): 5.4 min on 16 vCPUs (Intel Xeon).", "Together these used 3.7 vCPU-hours."]}}